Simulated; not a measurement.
{"formula": "K2Cu4Sc4S9", "space_group": "C2/m", "property": "spin–orbit splittings at the band edges", "method": {"name": "r²SCAN with spin–orbit coupling", "program": "dft", "known_error": "In our tests on 11 semiconductors with no atom heavier than tellurium, r²SCAN's split-off energies were typically 5% under the measured ones (in Carrier and Wei, arXiv:cond-mat/0403409), while its gaps are usually too narrow, and its spin splittings have had only one test against measurement (Sakano et al., arXiv:1205.3005)."}, "notes": ["The bands, and so the gap, were made self-consistent with spin–orbit coupling, with no atom moved.", "The crystal has an inversion, which with time reversal keeps every level twofold, so no band's spins are split.", "Coordinates of k are in the reciprocal axes of the conventional cell.", "The remaining notes are on the crystal's structure and ground state.", "r²SCAN puts Cu's and Ag's filled d levels too high, so such a compound's gap is typically 0.6 to 1.1 eV too narrow, and can close."], "structure": {"cell": {"a": 13.378, "b": 3.791, "c": 15.227, "beta": 109.55}, "sites": [["K", "4i", 0.0313, 0, 0.7724], ["Cu", "4i", 0.2484, 0, 0.2302], ["Cu", "4i", 0.4317, 0, 0.5419], ["Sc", "4i", 0.2331, 0, 0.6046], ["Sc", "4i", 0.3463, 0, 0.9438], ["S", "2a", 0, 0, 0], ["S", "4i", 0.1445, 0, 0.4254], ["S", "4i", 0.2929, 0, 0.0975], ["S", "4i", 0.3502, 0, 0.7777], ["S", "4i", 0.3879, 0, 0.3742]], "relaxed_in": "r²SCAN", "starting_structure": "a guess, made by putting other elements into another crystal's structure, and relaxing or resizing it with learned potentials"}, "values": {"r²SCAN_gap_without_the_coupling_eV": 0.84, "r²SCAN_gap_with_the_coupling_eV": 0.83, "valence_top_at": "Γ", "conduction_bottom_at": "zone-boundary point k = (1, 0, 0)", "valence_spin_splitting_meV": 0, "valence_spin_splitting_coefficient_α_eV_Å": 0, "conduction_spin_splitting_meV": 0, "conduction_spin_splitting_coefficient_α_eV_Å": 0}, "ground_state": {"method": "r²SCAN", "program": "dft", "energy_above_hull_meV_per_atom": 0, "magnetic_order": "none"}, "notes_on_the_results": {"notes": ["Without the coupling, neither edge is a threefold level that lies clear of the other bands, so no split-off energy is given."]}, "run_times": {"this_property": ["r²SCAN+SOC single point with band energies (19 atoms, 54 k-points, with a search for the band edges over many further k-points): 15 s on 16 vCPUs (AMD EPYC)."]}}